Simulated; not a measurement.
{"formula": "Mo6Fe3PtN2", "space_group": "P2_1", "property": "plasma frequency and Fermi velocity", "method": {"name": "r²SCAN", "program": "The DFT code and BoltzTraP2 26.3.1", "known_error": "In our tests on 28 metals, its plasma frequencies missed the measured ones by 13% in the median and were mostly too high, most of all in the magnets Fe and FeSn, at 1.7 and 2.6 times the measured."}, "notes": ["BoltzTraP2 interpolated the bands from 3810 irreducible k-points. The sums over the Fermi surface are at 300 K, without spin–orbit coupling. The plasma frequency is Drude's, unscreened. All electrons are taken to have one mean free path λ, which isn't calculated. Correlations that make electrons heavier are left out.", "These are the figures of the magnetic order that is given, and can change much with that order.", "The remaining notes are on the crystal's structure and ground state.", "r²SCAN can give a metal moments that are too large, or that the real one lacks, and can choose the wrong order."], "values": {"plasma_frequency_eV": 1.38, "rms_fermi_velocity_1e5_m_per_s": 1.36, "resistivity_times_mean_free_path_1e-16_ohm_m2": 39.9, "lowest_plasma_frequency_eV": 1.32, "highest_plasma_frequency_eV": 1.44, "resistivity_times_mean_free_path_along_best_axis_1e-16_ohm_m2": 37.0, "resistivity_times_mean_free_path_along_worst_axis_1e-16_ohm_m2": 42.2, "spin_polarisation_of_current_percent": 20}, "structure": {"cell": {"a": 6.733, "b": 6.742, "c": 6.753, "beta": 89.37}, "sites": [["Mo", "2a", 0.0485, 0, 0.4602], ["Mo", "2a", 0.1284, 0.6725, 0.2001], ["Mo", "2a", 0.2109, 0.4276, 0.8664], ["Mo", "2a", 0.292, 0.3283, 0.3763], ["Mo", "2a", 0.3861, 0.0882, 0.7014], ["Mo", "2a", 0.451, 0.7534, 0.954], ["Fe", "2a", 0.0786, 0.8058, 0.8101], ["Fe", "2a", 0.3192, 0.6988, 0.5658], ["Fe", "2a", 0.4346, 0.9498, 0.324], ["Pt", "2a", 0.1832, 0.0624, 0.0653], ["N", "2a", 0.1253, 0.2489, 0.6284], ["N", "2a", 0.373, 0.4992, 0.1209]], "relaxed_in": "r²SCAN", "starting_structure": "a calculated one from the Materials Project"}, "ground_state": {"method": "r²SCAN", "program": "dft", "energy_above_hull_meV_per_atom": 27, "magnetic_order": "ferromagnetic"}, "notes_on_the_results": {"notes": ["The plasma frequency is 1.44 eV at 11° from a, 1.37 at 11° from the normal to the ab plane and 1.32 along b, with a root mean square of 1.38.", "The resistivity times λ is 37.0 × 10⁻¹⁶ Ω m² at 9° from a, 40.8 at 9° from the normal to the ab plane and 42.2 along b, with a harmonic mean of 39.9.", "The mean plasma frequency is 1.07 eV for the majority spin and 0.87 eV for the minority spin, which add in squares. In these sums the two spins have 0.15 and 0.35 states per eV and atom, with root-mean-square velocities of 1.94 and 1.02 × 10⁵ m/s. With one relaxation time, the current's spin polarisation is 20%, in favour of the majority spin."]}, "run_times": {"this_property": ["r²SCAN single point with band energies, 31 runs (24 atoms, 288 k-points, spin-polarised): from 1.9 min (bands at 160 k-points) to 10 min (bands at 272 k-points) on 16 vCPUs, summing to 2.8 h.", "BoltzTraP2, band interpolation and Boltzmann transport, 4 runs (24 atoms): from 4 s (22 bands, 78 irreducible k-points) to 15 s (23 bands, 1,373 irreducible k-points) on 4 vCPUs, summing to 31 s.", "BoltzTraP2, band interpolation and Boltzmann transport (24 atoms, 23 bands, 3,810 irreducible k-points): 44 s on 32 vCPUs (AMD EPYC).", "Together these used 45 vCPU-hours."]}}